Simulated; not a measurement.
{"subject": "A step of wet etching: the Si–Ge bond of SiH(OH)₂–GeH₃, attacked in water by H₂O₂, as an oxidant, with 3 further water molecules", "context": "The cluster is a free molecule that stands for one site of SiGe, with no lattice to hold it. The etchant is met in peroxide baths. Clusters and etchants are crossed systematically, so this needn't be a workable etch, and one step's rate isn't a film's etch rate.", "cluster_smiles": "O[SiH:1](O)[GeH3:2]", "etchant_smiles": "[OH:3][OH:4]", "numbered_atoms": "1 is the centre, 2 leaves it, and 3 or an atom like it attacks, and parts from 4. Protons on N, O, S and halogens are free to move, so the names are of the starting forms.", "total_charge": 0, "method": {"search": "A learned potential (OrbMol-v2), with a correction for the solvent that we fitted to DFT, searched at random for the complexes, intermediates and saddles, with protons passing directly or by way of the other molecules. It kept only paths on which the named etchant breaks the named bond, though a water may bind the centre too, and which leave the cluster's other bonds whole. So an attack by another of the molecules, on another bond or on a capping group may be faster. Most of that search ran on a quicker network that we taught to copy the potential, which then refined the lowest. All structures are closed shells, so no path by way of radicals, or of the solid's own electrons and holes, was searched.", "structures_and_vibrations": "B3LYP-D4 in PySCF, in a C-PCM continuum of water with SMD's radii (but at least 2 Å for metals), then converged the lowest candidates, followed each saddle downhill to both its ends by relaxations in short steps, and gave the vibrations, by differences of its forces. Its basis is def2-SVP on H to F, and def2-TZVP on heavier atoms without the main groups' f functions, with diffuse functions on N, chalcogens and halogens. Every structure, vibration and energy here is from DFT or beyond. ", "energies": "Final energies are single points by PySCF, in the def2-TZVPD basis with density fitting, in SMD's continuum of water at 25 °C, with SMD18's radii for Br and I and at least 2 Å for each metal. Elements past Kr have def2's scalar-relativistic core potentials, and there is no other relativity, no spin–orbit coupling and no counterpoise correction. The second continuum is C-PCM, with 1.2 times the van der Waals radii (1.32 Å for H, and at least 2.4 Å for metals) and no surface tensions. The values in a vacuum are on the same structures. There most ions with two or more negative charges don't bind their last electrons, which only the basis holds in. CCSD(T) is a composite estimate of its basis limit in a vacuum, with ωB97M-V's solvation energy added: Hartree–Fock in quadruple zeta, MP2's correlation extrapolated from triple and quadruple zeta (both by PySCF), and Psi4's DLPNO-CCSD(T) less its local MP2 in triple zeta, with its normal cut-offs, but for a tight one on pairs and looser ones on triples. The bases are jun-cc-pV(n+d)Z for H, B to F and Al to Cl, cc-pwCVnZ for the d block, and aug-cc-pwCVnZ less its highest diffuse shell for the heavier p block, with core potentials from Cu on. The d block's outer cores and the heavier p block's d shells are correlated, and other cores are frozen. On 14 small reactions of ours, the local approximation was 0.014 eV (0.6% of their mean size) from canonical CCSD(T) on average, and at most 0.04 eV (3%), and bound every complex a little too weakly.", "charges_and_bond_orders": "Charges, Wiberg's bond orders (both in intrinsic atomic orbitals) and frontier levels are ωB97M-V's in SMD. Atoms are numbered by their lines in that point's own structure, and angles are in degrees.", "free_energies": "A free energy adds to each method's energy the zero-point and thermal terms of a rigid rotor and harmonic oscillator, with Grimme's free-rotor entropy for soft modes, at 1 mol/L. Each state is the lowest arrangement that was found for it, with no symmetry number or entropy of conformers, so values are for one bond. Changes of conformer and of hydrogen bonds, the moves of protons away from an intermediate's centre or within the reactants' and products' complexes, and a metal's uptake of water are all taken to be fast.", "barriers_and_rates": "The barrier is the largest rise in free energy along the path, from the separate reactants, their complex, or any intermediate that is reached before that rise's top. B3LYP-D4, with estimated thermal terms, judges which minima off the path are so reached. But where such a minimum seemed deep enough to raise the barrier, and its way in lay within about 30 kJ/mol of that top, ωB97M-V at 25 °C settles it for all methods. Every method's barrier is along the path that is lowest by ωB97M-V, which needn't be its own lowest. Rates are Eyring's, with no tunnelling or recrossing. The continuum is that of pure water at 25 °C at every temperature, which is a rough stand-in for a hot or concentrated bath, and its own entropy is counted in the energy. Bringing molecules together costs a gas's entropy here, so a barrier from the separate reactants probably grows too fast with temperature, by roughly 15 kJ/mol in 100 K, and these rates give no reliable activation energy."}, "known_errors": "These calculations missed their check against measurements, in every method. On 31 measured rates of molecules in water, ωB97M-V's barriers are 13 kJ/mol (17%) off on average, which is over a hundredfold in rate. It orders 49 of 53 clearly different pairs of molecules' rates rightly, but its differences are about as far off as the measured ones are large. Against 19 etch rates of Si, Ge and their compounds, each taken as one site's barrier, it's 27 kJ/mol (30%) off, and orders only 16 of 21 clear pairs rightly, so it doesn't predict selectivities. Its 22 activation energies are 30 kJ/mol (51%) too low on average. No molecule tested an oxidation, fluoride's attack on Si, or any bond of Si or Ge but Si–O, and nothing tested HfO₂, ZrO₂, a low-k film or any III–V compound but AlN. For bonds of Ge, ωB97M-V rightly makes SiGe slower than Si in TMAH, but with a barrier 40 kJ/mol (46%) too high. That of Ge in H₂O₂ is 57 (83%) too high, which wrongly makes it slower than Si there, though it really etches far faster. In our oxidations by peroxides, ωB97M-V is on average 14 kJ/mol (about 12% of the barrier) above CCSD(T) at 100 highest saddles whose O–O is over 1.7 Å, by up to 49, but on average level with it at 292 shorter ones. So a barrier with a long O–O is probably too high, and its choice between two mechanisms with unlike O–O lengths is unreliable. The products' complex is the lowest oxidised form that was found, which may lie further steps beyond the last saddle. In our own tests, three new searches in place of the one, with an earlier and less thorough way of following them up, moved 102 barriers by 4 kJ/mol (6%) on average, 13 of them by over 10, and by at most 26. Converging and vibrating the structures again in a triple-zeta basis on every atom moved 21 smaller cases' barriers by 1.2 kJ/mol (1.4%) on average, and by at most 4. The forces leave out the grid's response. Adding it, on a finer grid, moved 34 structures' free energies by 0.3 kJ/mol on average (0.4% of a typical barrier), and by at most 3.", "separate_reactants": {"about": "The zero of every level is the cluster alone at 1 mol/L, and the etchant together with its waters at 1 mol/L, each in the continuum.", "cluster": {"centre": "Si2", "centre's_charge": 1.28, "centre's_neighbours": [{"atoms": "Si2–Ge4", "group": "GeH₃, which leaves", "length_ang": 2.392, "bond_order": 0.92, "charge": 0.14}, {"atoms": "Si2–O1", "group": "OH", "length_ang": 1.658, "bond_order": 0.75, "charge": -0.91, "hydrogen_bonds_accepted": 0, "angle_from_the_leaving_atom": 110}, {"atoms": "Si2–O3", "group": "OH", "length_ang": 1.658, "bond_order": 0.75, "charge": -0.91, "hydrogen_bonds_accepted": 0, "angle_from_the_leaving_atom": 111}, {"atoms": "Si2–H6", "group": "H", "length_ang": 1.477, "bond_order": 0.89, "charge": -0.18, "angle_from_the_leaving_atom": 115}], "highest_filled_eV": -9.667, "lowest_empty_eV": 0.887}, "etchant_with_its_waters": {"molecules": "H₂O₂ + 3 H₂O", "highest_filled_eV": -10.452}}, "mechanism": "oxidation in several steps", "lowest_path_found": [{"point": "the reactants' complex", "molecules": "GeSiH₆O₂ + H₂O₂ + 3 H₂O", "free_energy_at_25_C_kJ_per_mol": {"ωB97M-V": 23.1, "PBE0-D3(BJ)": 18.1, "r²SCAN-D4": 15.3, "LC-ωPBE-D3(BJ)": 25.5, "ωB97M-V in C-PCM": 20.6}, "energy_without_thermal_terms_by_ωB97M-V_kJ_per_mol": -40.9, "centre": "Si2", "centre's_charge": 1.25, "centre's_neighbours": [{"atoms": "Si2–Ge4", "group": "GeH₃, which leaves", "length_ang": 2.392, "bond_order": 0.92, "charge": 0.15}, {"atoms": "Si2–O1", "group": "OH", "length_ang": 1.657, "bond_order": 0.76, "charge": -0.9, "hydrogen_bonds_accepted": 1, "angle_from_the_leaving_atom": 110}, {"atoms": "Si2–O3", "group": "OH", "length_ang": 1.663, "bond_order": 0.74, "charge": -0.89, "hydrogen_bonds_accepted": 1, "angle_from_the_leaving_atom": 110}, {"atoms": "Si2–H11", "group": "H", "length_ang": 1.478, "bond_order": 0.9, "charge": -0.17, "angle_from_the_leaving_atom": 114}]}, {"point": "saddle 1", "what": "Between the two ends of its descents, Si2–O6 forms and H17 moves from O6 to O8.", "unstable_mode_per_cm": "445i", "that_mode_mostly_changes": ["O6–H17", "O8–H17"], "free_energy_at_25_C_kJ_per_mol": {"ωB97M-V": 75.3, "PBE0-D3(BJ)": 71.0, "r²SCAN-D4": 59.0, "LC-ωPBE-D3(BJ)": 77.6, "ωB97M-V in C-PCM": 72.5}, "energy_without_thermal_terms_by_ωB97M-V_kJ_per_mol": 15.4, "note": "By ωB97M-V, with the thermal terms, it lies under a neighbouring minimum, and so is no barrier from that side.", "centre": "Si2", "centre's_charge": 1.27, "centre's_neighbours": [{"atoms": "Si2–Ge4", "group": "GeH₃, which leaves", "length_ang": 2.406, "bond_order": 0.88, "charge": 0.12}, {"atoms": "Si2–O1", "group": "OH", "length_ang": 1.698, "bond_order": 0.67, "charge": -0.88, "hydrogen_bonds_accepted": 1, "angle_from_the_leaving_atom": 120}, {"atoms": "Si2–O3", "group": "OH", "length_ang": 1.699, "bond_order": 0.68, "charge": -0.88, "hydrogen_bonds_accepted": 1, "angle_from_the_leaving_atom": 120}, {"atoms": "Si2–O6", "group": "O(O)", "length_ang": 1.967, "bond_order": 0.34, "charge": -0.45, "hydrogen_bonds_accepted": 1, "angle_from_the_leaving_atom": 89}, {"atoms": "Si2–H11", "group": "H", "length_ang": 1.528, "bond_order": 0.78, "charge": -0.28, "angle_from_the_leaving_atom": 95}], "other_changing_bonds": [{"atoms": "O6–H17", "length_ang": 1.239, "bond_order": 0.39}, {"atoms": "O8–H17", "length_ang": 1.18, "bond_order": 0.45}]}, {"point": "intermediate 1", "what": "an adduct", "molecules": "GeSiH₇O₄⁻ + H₃O⁺ + 2 H₂O", "free_energy_at_25_C_kJ_per_mol": {"ωB97M-V": 78.3, "PBE0-D3(BJ)": 74.7, "r²SCAN-D4": 61.9, "LC-ωPBE-D3(BJ)": 84.2, "ωB97M-V in C-PCM": 81.1}, "energy_without_thermal_terms_by_ωB97M-V_kJ_per_mol": 13.9, "centre": "Si2", "centre's_charge": 1.29, "centre's_neighbours": [{"atoms": "Si2–Ge4", "group": "GeH₃, which leaves", "length_ang": 2.422, "bond_order": 0.84, "charge": 0.11}, {"atoms": "Si2–O1", "group": "OH", "length_ang": 1.724, "bond_order": 0.62, "charge": -0.85, "hydrogen_bonds_accepted": 1, "angle_from_the_leaving_atom": 118}, {"atoms": "Si2–O3", "group": "OH", "length_ang": 1.755, "bond_order": 0.59, "charge": -0.96, "hydrogen_bonds_accepted": 0, "angle_from_the_leaving_atom": 88}, {"atoms": "Si2–O5", "group": "O(O)", "length_ang": 1.841, "bond_order": 0.48, "charge": -0.53, "hydrogen_bonds_accepted": 1, "angle_from_the_leaving_atom": 84}, {"atoms": "Si2–H11", "group": "H", "length_ang": 1.491, "bond_order": 0.84, "charge": -0.24, "angle_from_the_leaving_atom": 128}]}, {"point": "saddle 2", "what": "Between the two ends of its descents, H10 moves from O8 to O1 and H20 moves from O7 to O8.", "unstable_mode_per_cm": "543i", "that_mode_mostly_changes": ["O7–H20", "O8–H20"], "free_energy_at_25_C_kJ_per_mol": {"ωB97M-V": 71.2, "PBE0-D3(BJ)": 64.3, "r²SCAN-D4": 52.7, "LC-ωPBE-D3(BJ)": 73.2, "ωB97M-V in C-PCM": 78.2}, "energy_without_thermal_terms_by_ωB97M-V_kJ_per_mol": 18.9, "note": "By ωB97M-V, with the thermal terms, it lies under a neighbouring minimum, and so is no barrier from that side.", "centre": "Si2", "centre's_charge": 1.28, "centre's_neighbours": [{"atoms": "Si2–Ge4", "group": "GeH₃, which leaves", "length_ang": 2.428, "bond_order": 0.83, "charge": 0.11}, {"atoms": "Si2–O1", "group": "OH", "length_ang": 1.797, "bond_order": 0.52, "charge": -0.87, "hydrogen_bonds_accepted": 1, "angle_from_the_leaving_atom": 89}, {"atoms": "Si2–O3", "group": "OH", "length_ang": 1.713, "bond_order": 0.65, "charge": -0.88, "hydrogen_bonds_accepted": 1, "angle_from_the_leaving_atom": 119}, {"atoms": "Si2–O6", "group": "O(O)", "length_ang": 1.812, "bond_order": 0.52, "charge": -0.58, "hydrogen_bonds_accepted": 0, "angle_from_the_leaving_atom": 82}, {"atoms": "Si2–H11", "group": "H", "length_ang": 1.492, "bond_order": 0.84, "charge": -0.23, "angle_from_the_leaving_atom": 127}], "other_changing_bonds": [{"atoms": "O1–H10", "length_ang": 1.49, "bond_order": 0.22}, {"atoms": "O7–H20", "length_ang": 1.256, "bond_order": 0.38}, {"atoms": "O8–H10", "length_ang": 1.045, "bond_order": 0.62}, {"atoms": "O8–H20", "length_ang": 1.17, "bond_order": 0.46}]}, {"point": "intermediate 2", "what": "an adduct", "molecules": "GeSiH₈O₄ + 3 H₂O", "free_energy_at_25_C_kJ_per_mol": {"ωB97M-V": 49.7, "PBE0-D3(BJ)": 52.3, "r²SCAN-D4": 43.1, "LC-ωPBE-D3(BJ)": 56.5, "ωB97M-V in C-PCM": 46.4}, "energy_without_thermal_terms_by_ωB97M-V_kJ_per_mol": -11.4, "centre": "Si2", "centre's_charge": 1.24, "centre's_neighbours": [{"atoms": "Si2–Ge4", "group": "GeH₃, which leaves", "length_ang": 2.401, "bond_order": 0.89, "charge": 0.15}, {"atoms": "Si2–O1", "group": "OH₂", "length_ang": 1.997, "bond_order": 0.35, "charge": -0.72, "hydrogen_bonds_accepted": 0, "angle_from_the_leaving_atom": 87}, {"atoms": "Si2–O3", "group": "OH", "length_ang": 1.69, "bond_order": 0.68, "charge": -0.87, "hydrogen_bonds_accepted": 1, "angle_from_the_leaving_atom": 120}, {"atoms": "Si2–O6", "group": "O(O)", "length_ang": 1.767, "bond_order": 0.57, "charge": -0.57, "hydrogen_bonds_accepted": 0, "angle_from_the_leaving_atom": 89}, {"atoms": "Si2–H11", "group": "H", "length_ang": 1.48, "bond_order": 0.85, "charge": -0.21, "angle_from_the_leaving_atom": 124}]}, {"point": "saddle 3", "what": "Between the two ends of its descents, Ge4–O5 forms, Si2–Ge4 breaks, O5–O6 breaks and H12 moves from O3 to O6.", "unstable_mode_per_cm": "494i", "that_mode_mostly_changes": ["O5–O6", "Ge4–O5"], "free_energy_at_25_C_kJ_per_mol": {"ωB97M-V": 95.0, "PBE0-D3(BJ)": 75.8, "r²SCAN-D4": 39.7, "LC-ωPBE-D3(BJ)": 116.8, "ωB97M-V in C-PCM": 89.3}, "energy_without_thermal_terms_by_ωB97M-V_kJ_per_mol": 35.3, "centre": "Si2", "centre's_charge": 1.39, "centre's_neighbours": [{"atoms": "Si2–Ge4", "group": "GeH₃, which leaves", "length_ang": 2.533, "bond_order": 0.63, "charge": 0.12}, {"atoms": "Si2–O1", "group": "OH", "length_ang": 1.678, "bond_order": 0.69, "charge": -0.88, "hydrogen_bonds_accepted": 1, "angle_from_the_leaving_atom": 98}, {"atoms": "Si2–O3", "group": "OH₂", "length_ang": 1.837, "bond_order": 0.44, "charge": -0.73, "hydrogen_bonds_accepted": 0, "angle_from_the_leaving_atom": 164}, {"atoms": "Si2–O5", "group": "O(O)", "length_ang": 1.687, "bond_order": 0.71, "charge": -0.58, "hydrogen_bonds_accepted": 0, "angle_from_the_leaving_atom": 73}, {"atoms": "Si2–H11", "group": "H", "length_ang": 1.481, "bond_order": 0.82, "charge": -0.22, "angle_from_the_leaving_atom": 95}], "other_changing_bonds": [{"atoms": "Ge4–O5", "length_ang": 2.595, "bond_order": 0.16}, {"atoms": "O5–O6", "length_ang": 1.658, "bond_order": 0.78}]}, {"point": "the products' complex", "molecules": "GeSiH₆O₃ + 4 H₂O", "free_energy_at_25_C_kJ_per_mol": {"ωB97M-V": -460.4, "PBE0-D3(BJ)": -445.5, "r²SCAN-D4": -457.5, "LC-ωPBE-D3(BJ)": -453.2, "ωB97M-V in C-PCM": -458.6}, "energy_without_thermal_terms_by_ωB97M-V_kJ_per_mol": -523.6, "centre": "Si2", "centre's_charge": 1.66, "centre's_neighbours": [{"atoms": "Si2–Ge4", "group": "GeH₃(O), which leaves", "length_ang": 3.171, "bond_order": 0, "charge": 0.83}, {"atoms": "Si2–O1", "group": "OH", "length_ang": 1.634, "bond_order": 0.78, "charge": -0.94, "hydrogen_bonds_accepted": 0}, {"atoms": "Si2–O3", "group": "OH", "length_ang": 1.639, "bond_order": 0.78, "charge": -0.94, "hydrogen_bonds_accepted": 0}, {"atoms": "Si2–O5", "group": "O(Ge)", "length_ang": 1.646, "bond_order": 0.72, "charge": -0.97, "hydrogen_bonds_accepted": 1}, {"atoms": "Si2–H11", "group": "H", "length_ang": 1.473, "bond_order": 0.84, "charge": -0.22}]}], "barrier": {"at_25_C_kJ_per_mol": {"ωB97M-V": 95.0, "PBE0-D3(BJ)": 75.8, "r²SCAN-D4": 61.9, "LC-ωPBE-D3(BJ)": 116.8, "ωB97M-V in C-PCM": 89.3}, "range_over_the_methods_kJ_per_mol": 54.9, "that_range_as_percent_of_ωB97M-V's_barrier": 58, "by_ωB97M-V_it_runs": "from the separate reactants to saddle 3", "its_parts_by_ωB97M-V_kJ_per_mol": {"energy_in_a_vacuum": -16.6, "the_continuum": 51.9, "zero_point_energy": 4.0, "thermal_enthalpy": -3.4, "minus_T_times_entropy": 59.1}, "the_same_rise_by_the_structures'_B3LYP-D4_kJ_per_mol": 75.8}, "rates": [{"celsius": 25, "barrier_by_ωB97M-V_kJ_per_mol": 95.0, "log10_of_the_rate_per_second_with_1_mol_per_L_of_etchant": {"ωB97M-V": -3.9, "PBE0-D3(BJ)": -0.5, "r²SCAN-D4": 2.0, "LC-ωPBE-D3(BJ)": -7.7, "ωB97M-V in C-PCM": -2.9}, "log10_of_the_dilute_rate_constant_from_the_separate_reactants_by_ωB97M-V_L_per_mol_s": -3.9}, {"celsius": 80, "barrier_by_ωB97M-V_kJ_per_mol": 106.2, "log10_of_the_rate_per_second_with_1_mol_per_L_of_etchant": {"ωB97M-V": -2.8, "PBE0-D3(BJ)": 0.0, "r²SCAN-D4": 2.1, "LC-ωPBE-D3(BJ)": -6.1, "ωB97M-V in C-PCM": -2.0}}], "another_path": {"mechanism": "oxidation in several steps", "points": ["the reactants' complex", "saddle 1", "intermediate 1", {"point": "saddle 4", "what": "Between the two ends of its descents, Ge4–O5 forms, Si2–Ge4 breaks, O5–O6 breaks, H19 moves from O7 to O8 and H20 moves from O8 to O6.", "unstable_mode_per_cm": "467i", "that_mode_mostly_changes": ["O5–O6", "Ge4–O5"], "free_energy_at_25_C_kJ_per_mol": {"ωB97M-V": 100.9, "PBE0-D3(BJ)": 83.2, "r²SCAN-D4": 47.3, "LC-ωPBE-D3(BJ)": 122.0, "ωB97M-V in C-PCM": 101.8}, "energy_without_thermal_terms_by_ωB97M-V_kJ_per_mol": 38.3, "centre": "Si2", "centre's_charge": 1.38, "centre's_neighbours": [{"atoms": "Si2–Ge4", "group": "GeH₃, which leaves", "length_ang": 2.51, "bond_order": 0.66, "charge": 0.11}, {"atoms": "Si2–O1", "group": "OH", "length_ang": 1.708, "bond_order": 0.63, "charge": -0.85, "hydrogen_bonds_accepted": 1, "angle_from_the_leaving_atom": 116}, {"atoms": "Si2–O3", "group": "OH", "length_ang": 1.68, "bond_order": 0.71, "charge": -0.92, "hydrogen_bonds_accepted": 0, "angle_from_the_leaving_atom": 131}, {"atoms": "Si2–O5", "group": "O(O)", "length_ang": 1.746, "bond_order": 0.56, "charge": -0.56, "hydrogen_bonds_accepted": 1, "angle_from_the_leaving_atom": 74}, {"atoms": "Si2–H11", "group": "H", "length_ang": 1.516, "bond_order": 0.76, "charge": -0.27, "angle_from_the_leaving_atom": 86}], "other_changing_bonds": [{"atoms": "Ge4–O5", "length_ang": 2.638, "bond_order": 0.16}, {"atoms": "O5–O6", "length_ang": 1.636, "bond_order": 0.79}, {"atoms": "O7–H19", "length_ang": 1.03, "bond_order": 0.65}, {"atoms": "O8–H19", "length_ang": 1.541, "bond_order": 0.19}]}, "the products' complex"], "barrier_at_25_C_kJ_per_mol": {"ωB97M-V": 100.9, "PBE0-D3(BJ)": 83.2, "r²SCAN-D4": 61.9, "LC-ωPBE-D3(BJ)": 122.0, "ωB97M-V in C-PCM": 101.8}}, "net_reaction": {"about": "That bond's reaction with the neutral reagent, between separate molecules in the continuum with no explicit water, each at 1 mol/L but for water, which is pure. The path's own products may differ from these, as by taking up water. Against eight measured equilibria, ωB97M-V's net reactions are 28 kJ/mol (109%) too favourable for the four in which HF replaces a borate's OH, and 6 (47%) off on average for the rest.", "smiles": "OO + O[SiH](O)[GeH3] >> O + O[SiH](O)[O][GeH3]", "free_energy_at_25_C_kJ_per_mol": {"ωB97M-V": -474.8, "PBE0-D3(BJ)": -453.6, "r²SCAN-D4": -466.1, "LC-ωPBE-D3(BJ)": -467.4, "CCSD(T)": -481.9, "ωB97M-V in C-PCM": -472.3}, "energy_without_thermal_terms_by_ωB97M-V_kJ_per_mol": -488.8}, "starts_in_the_search": 8734, "series": ["Si–GeH₃, with H or OH on the centre, in which what changes is the number of OH groups on the centre", "SiH(OH)₂–GeH₃ with each etchant"], "structures_ang": {"the separate cluster": ["O -0.442 -1.701 1.087", "Si 0.398 -0.875 -0.080", "O 1.960 -0.558 0.377", "Ge -0.744 1.148 -0.652", "H -0.823 -1.207 1.831", "H 0.532 -1.844 -1.187", "H 2.138 0.203 0.952", "H -0.826 2.081 0.575", "H -0.011 1.902 -1.780", "H -2.182 0.850 -1.123"], "the reactants' complex": ["O 0.000 -0.645 -1.439", "Si -1.145 0.496 -1.075", "O -1.322 0.660 0.570", "Ge -0.525 2.597 -2.035", "O -0.225 -1.865 2.298", "O -1.626 -1.530 2.230", "O 1.044 0.555 1.889", "O 2.382 0.106 -0.486", "O 0.094 -3.043 -0.064", "H 0.937 -0.392 -1.199", "H -2.436 -0.035 -1.559", "H -0.504 0.896 1.075", "H -1.593 3.677 -1.762", "H 0.810 3.085 -1.433", "H -0.343 2.482 -3.563", "H -0.082 -2.376 1.446", "H -1.633 -0.741 1.631", "H 1.358 1.003 2.689", "H 0.712 -0.330 2.176", "H 2.053 0.335 0.415", "H 2.696 0.943 -0.862", "H -0.007 -2.252 -0.644", "H -0.645 -3.627 -0.297"], "saddle 1": ["O -0.652 1.280 1.115", "Si 0.224 1.267 -0.340", "O -0.360 0.328 -1.630", "Ge 2.495 2.059 -0.384", "O 1.834 -1.047 -0.462", "O 0.879 -0.426 0.416", "O -2.103 -0.653 2.441", "O -0.658 -2.228 0.903", "O -1.634 -2.092 -1.538", "H -1.204 2.072 1.194", "H -0.373 2.574 -0.860", "H -0.817 0.866 -2.294", "H 2.530 3.527 0.123", "H 3.544 1.285 0.455", "H 3.052 2.116 -1.830", "H 2.632 -1.075 0.096", "H 0.101 -1.351 0.684", "H -3.037 -0.544 2.205", "H -1.634 0.098 2.002", "H -1.115 -2.334 0.014", "H -1.322 -1.789 1.515", "H -1.157 -1.232 -1.655", "H -1.224 -2.703 -2.169"], "intermediate 1": ["O -0.657 1.148 -0.933", "Si -1.165 0.974 0.706", "O -2.752 1.676 0.440", "Ge -2.266 -1.087 1.346", "O 0.373 0.036 1.090", "O 1.578 0.867 1.031", "O 0.933 -0.378 -2.178", "O 3.063 0.759 -1.290", "O 0.990 -2.159 -0.344", "H -1.329 1.570 -1.491", "H -0.692 2.076 1.591", "H -2.761 2.646 0.447", "H -3.009 -0.909 2.698", "H -1.398 -2.358 1.518", "H -3.369 -1.465 0.322", "H 0.248 0.254 -1.717", "H 1.933 0.775 1.932", "H 0.929 -1.210 -1.575", "H 1.836 0.057 -1.972", "H 2.677 0.777 -0.382", "H 3.834 0.173 -1.234", "H 0.750 -1.434 0.297", "H 0.254 -2.789 -0.300"], "saddle 2": ["O -0.337 -2.081 0.344", "Si 1.062 -0.994 0.647", "O 1.255 -0.682 -1.026", "Ge -0.384 0.449 1.959", "O 3.650 -0.103 0.651", "O 2.306 0.223 1.148", "O -0.933 0.338 -2.197", "O -2.324 -1.187 -0.938", "O -1.169 2.773 -1.090", "H -1.557 -1.600 -0.362", "H 1.904 -2.121 1.143", "H 2.019 -0.118 -1.218", "H -0.195 1.963 1.669", "H -0.155 0.302 3.486", "H -1.894 0.173 1.737", "H 3.996 -0.690 1.347", "H -0.087 -2.934 -0.047", "H -1.017 1.260 -1.822", "H -0.055 -0.003 -1.859", "H -1.737 -0.403 -1.578", "H -2.904 -0.708 -0.322", "H -0.597 3.444 -1.496", "H -0.847 2.697 -0.175"], "intermediate 2": ["O -0.617 -0.926 0.535", "Si 1.003 0.190 0.881", "O 0.737 0.887 -0.635", "Ge -0.166 1.035 2.800", "O 3.537 0.925 0.457", "O 2.398 1.171 1.345", "O -0.905 0.008 -2.614", "O -2.718 0.335 -0.545", "O -0.362 -2.499 -1.609", "H -1.447 -0.443 0.251", "H 1.717 -1.107 0.854", "H 1.346 1.609 -0.851", "H 0.460 2.307 3.412", "H -0.204 -0.034 3.918", "H -1.636 1.366 2.453", "H 4.118 0.383 1.019", "H -0.469 -1.606 -0.185", "H -0.246 0.404 -1.989", "H -0.763 0.438 -3.470", "H -2.298 0.277 -1.433", "H -3.515 -0.214 -0.602", "H -0.512 -1.717 -2.190", "H 0.543 -2.790 -1.802"], "saddle 3": ["O 0.147 1.271 -0.955", "Si 0.650 1.212 0.646", "O 1.804 -0.165 0.266", "Ge -1.185 2.642 1.647", "O -0.121 0.281 1.822", "O 0.482 -1.244 2.065", "O 1.943 -1.389 -1.994", "O -0.779 -1.166 -1.914", "O -1.407 -2.412 0.487", "H -0.475 1.979 -1.182", "H 1.752 2.144 0.978", "H 1.540 -0.891 0.922", "H -2.631 2.087 1.615", "H -0.905 3.074 3.109", "H -1.227 3.966 0.820", "H 2.332 -0.875 -2.718", "H -0.223 -1.736 1.560", "H 1.888 -0.588 -0.664", "H 0.978 -1.436 -2.192", "H -1.427 -1.130 -2.635", "H -0.607 -0.232 -1.654", "H -1.223 -2.024 -0.402", "H -1.305 -3.369 0.372"], "the products' complex": ["O 0.328 1.449 -1.914", "Si -0.835 1.627 -0.779", "O -0.249 2.179 0.648", "Ge -2.876 -0.350 0.627", "O -1.581 0.177 -0.561", "O 2.774 0.661 -1.130", "O -0.133 -2.068 -1.223", "O 0.720 0.284 2.290", "O 1.876 -1.382 0.449", "H 1.241 1.164 -1.632", "H -1.790 2.627 -1.287", "H 0.129 1.508 1.283", "H -3.604 -1.488 -0.096", "H -3.763 0.876 0.880", "H -2.137 -0.817 1.888", "H -0.676 -1.255 -1.085", "H 3.184 1.343 -0.576", "H 0.152 -2.028 -2.149", "H 1.172 -1.731 -0.162", "H 1.139 -0.376 1.684", "H -0.056 -0.170 2.653", "H 2.416 -2.144 0.708", "H 2.569 -0.084 -0.514"], "saddle 4": ["O -0.848 1.135 -1.087", "Si -1.293 1.066 0.561", "O -0.826 2.438 1.410", "Ge -2.298 -1.099 1.339", "O 0.051 0.072 1.066", "O 1.495 0.841 1.047", "O 0.831 -0.384 -2.251", "O 2.875 0.798 -1.281", "O 0.813 -2.139 -0.386", "H -1.456 1.627 -1.659", "H -2.719 1.550 0.391", "H 0.104 2.400 1.694", "H -3.154 -0.739 2.586", "H -1.526 -2.391 1.710", "H -3.318 -1.503 0.236", "H 0.114 0.238 -1.849", "H 1.883 0.419 1.833", "H 0.805 -1.203 -1.634", "H 1.717 0.074 -1.995", "H 2.469 0.796 -0.374", "H 3.665 0.238 -1.216", "H 0.515 -1.436 0.245", "H 0.102 -2.798 -0.386"]}, "run_times": ["search by a learned potential (OrbMol-v2) plus a model of solvation, 4 runs (11 to 23 atoms): 77 to 1,093 s each on 16 vCPUs (AMD EPYC).", "convergence of saddles, with the descents to their ends, by B3LYP-D4 in C-PCM water, in PySCF, 5 runs (23 atoms): 482 to 1,049 s each on 8 vCPUs (AMD EPYC, Intel Xeon).", "relaxation of the lowest candidates by B3LYP-D4 in C-PCM water, in PySCF, 4 runs (23 atoms): 251 to 334 s each on 8 vCPUs (AMD EPYC, Intel Xeon).", "vibrations by B3LYP-D4 in C-PCM water, in PySCF, 9 runs (23 atoms): 512 to 703 s each on 16 vCPUs (AMD EPYC, Intel Xeon).", "def2-TZVPD single points in PySCF, in four functionals in SMD water, and in ωB97M-V also in C-PCM and a vacuum, 15 runs (3 to 23 atoms): 18 to 861 s each on 4 vCPUs (AMD EPYC, Intel Xeon).", "search by a learned potential (OrbMol-v2) plus a model of solvation, 3 runs (3 to 10 atoms): 10 to 215 s each on 4 vCPUs (AMD EPYC).", "relaxation of the lowest candidates by B3LYP-D4 in C-PCM water, in PySCF, 5 runs (3 to 13 atoms): 17 to 210 s each on 4 vCPUs (AMD EPYC).", "vibrations by B3LYP-D4 in C-PCM water, in PySCF, 5 runs (3 to 13 atoms): 7 to 218 s each on 4 vCPUs (AMD EPYC, Intel Xeon)."]}